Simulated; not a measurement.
{"formula": "YbCdGe", "space_group": "P-62m", "property": "Seebeck coefficient against doping and temperature", "of": {"carriers": "holes"}, "method": {"name": "Boltzmann equation at a constant relaxation time, on HSE06's bands with spin–orbit coupling, as our own script fitted them to its levels and r²SCAN's", "program": "The DFT code and BoltzTraP2 26.3.1", "known_error": "In our tests on five undoped semimetals at 300 K, it had the wrong sign in two, and missed the measured coefficients by 8 to 79 μV/K, while it gave another, Fe₂VAl, a false gap of about 1 eV. In later tests with the DFT code on ScAs and WSi₂, whose bands overlap by over 1 eV, it had the right signs, and missed their small coefficients by up to 7 μV/K. In our tests on 16 doped crystals with gaps under 1 eV in r²SCAN, it missed 66 measured coefficients by 20 μV/K in the median, and nine in ten by under 70."}, "notes": ["BoltzTraP2 interpolated the bands from 507 k-points that symmetry leaves distinct, and misses further points near the edges by about 3 meV.", "Each mass is that of one parabolic band with as many holes and the same conductivity or Seebeck coefficient. Those are of the holes alone, and count the undoped crystal's own among them.", "The values without an axis are for grains of all orientations side by side.", "While one sign of carrier conducts, the coefficient depends on how the relaxation time changes with energy, and not on its length. The second set of values has scattering in proportion to the density of states, which in doped crystals missed measurements by more, nearly always falling short, and sometimes had the wrong sign. Among undoped semimetals it had the measured sign in CoSi, NbP, NbAs, TaAs and ScAs, but on r²SCAN's bands not in Fe₂VAl.", "Doping only moves the Fermi level in the static crystal's bands, which is crude at 10²¹ per cm³. Phonon drag and polarons are left out, and whether the crystal can be so doped or so heated isn't calculated.", "The remaining notes are on the crystal's structure and ground state.", "r²SCAN binds trivalent Yb too weakly, by about 0.6 eV for each Yb atom beyond its usual error, and divalent YbCl₂ by 0.4, in our tests against measurement. It also puts Yb's filled 4f levels too high, which narrows the gap of a compound of divalent Yb or closes it."], "caution": "Some of these results are doubtful; see the notes after them.", "values": {"seebeck_coefficient_microvolt_per_K": null}, "structure": {"cell": {"a": 7.264, "c": 4.382}, "sites": [["Yb", "3f", 0.4152, 0, 0], ["Cd", "3g", 0.7472, 0, 0.5], ["Ge", "1a", 0, 0, 0], ["Ge", "2d", "1/3", "2/3", 0.5]], "relaxed_in": "r²SCAN", "starting_structure": "a calculated one from the Materials Project"}, "ground_state": {"method": "r²SCAN", "program": "dft", "energy_above_hull_meV_per_atom": 0, "magnetic_order": "none"}, "notes_on_the_results": {"notes": ["The fit to HSE06's levels misses by more than our check allows. So the figures are only a guide, and aren't counted as this crystal's values.", "The bands are r²SCAN's, corrected by a fit to HSE06's own levels at 63 k-points. Near the edges the fit misses a point that is left out of it by about 65 meV, on average.", "The bands have an overlap of 0.16 eV, against an overlap of 0.06 eV in r²SCAN with spin–orbit coupling. A narrow gap or an overlap can change much with the method, and these results with it. HSE06 was made self-consistent on a thin k-mesh, which can widen a narrow gap by about 0.05 eV. HSE06 places f bands only roughly, so these results would be unreliable if the narrow f bands of Yb lay near a band edge, which this calculation doesn't tell.", "Within 0.3 eV of their top, the valence bands have maxima at a point near k = (0.2, 0, 0) (6 valleys, in one spin–orbit branch), at a point near k = (0.08, 0, 0.06) (2 valleys), at a point near k = (0.2, 0, 0) (one valley, in one spin–orbit branch, 0.01 eV lower) and at Γ (one valley, in one spin–orbit branch, 0.12 eV lower). Here k is in the reciprocal axes of the conventional cell. Near the valence band's top the fit misses one of HSE06's own levels by 90 meV, so a valley there may be only the fit's, and the holes' masses and coefficients may be well off. Near the conduction band's bottom the fit misses one of HSE06's own levels by 44 meV. Valleys with a barrier of under 15 meV between them count as one. Where the coupling parts the spins, a valley that is named for a point may lie beside it.", "If the real crystal has a gap, even HSE06 may leave it too narrow or closed, since the structure was relaxed without one, which can move the bonds that set it.", "The undoped crystal's own electrons and holes change the coefficient by 10 μV/K or more up to 10²⁰ per cm³ at 300 K, up to 10²⁰ at 600 K and up to 10²⁰ at 900 K, and the second set's often at heavier doping and lower temperature too. Those values, of which some even have their sign reversed, hang on the overlap, and on giving electrons and holes the same relaxation time.", "The undoped values hang on the overlap, and the coefficient above all on the assumption that electrons and holes have the same relaxation time. At 600 and 900 K the two sets disagree even in its sign, so the bands alone don't settle it.", "The highest power factor is sought among the dopings of 10¹⁷ to 10²¹ per cm³ that give the coefficient the carriers' own sign, and leave the Fermi level within 0.5 eV of the overlap. At 300, 600 and 900 K its coefficient is under 100 μV/K in size, so the carriers' own conduction of heat would leave a poor thermoelectric.", "The remaining notes are on the crystal's structure and ground state.", "Learned potentials relaxed some other structures of this formula and put them higher, and DFT didn't calculate them, so one may still be lower.", "The ground state's bands, in r²SCAN, touch or overlap only slightly, and that functional can close a real gap.", "Spin–orbit coupling takes the ground state's density of states at the Fermi level from 0.15 to 1.32 per eV per atom. So large a change may come from a sharp peak, and is then unreliable."]}, "run_times": {"this_property": ["r²SCAN+SOC single point with band energies, 13 runs (9 atoms, 360 k-points): from 14 s (bands at 9 k-points) to 2.5 min (bands at 50 k-points) on 16 vCPUs, summing to 12 min.", "Gaussian-process model of a hybrid's correction to the bands, 5 runs: 2 to 7 s each on 4 vCPUs (AMD EPYC), summing to 22 s.", "HSE06+SOC single point with band energies, 9 runs (9 atoms, 36 k-points, bands at 6 k-points, light settings): 3.9 to 7.3 min each on 32 vCPUs (Intel Xeon), summing to 50 min.", "BoltzTraP2, band interpolation and Boltzmann transport (9 atoms, 32 bands, 507 irreducible k-points): 37 s on 4 vCPUs (AMD EPYC).", "BoltzTraP2, band interpolation and search for valleys (9 atoms, 32 bands, 507 irreducible k-points): 24 s on 4 vCPUs (AMD EPYC).", "Together these used 30 vCPU-hours."]}}